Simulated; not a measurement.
{"series": "Reduction of M(IV) with 1 × chloride, at a net charge of 0, to M(III), with no proton", "what_changes": "the element M", "about": "These values are gathered from the members' own records, and the series may have further members that aren't given here. A pair of members is compared in the methods that have both. The methods disagree on it if two put it in opposite orders, each by more than any stated margin, and it's otherwise too close to tell if one is within that margin. Signs are counted likewise. A percentage is null where the mean size is within the margin. Agreement between methods doesn't show that they're right.", "quantities": [{"quantity": "standard potential against the hydrogen electrode, in V, with 12 outer waters", "methods_and_checks": ["Single points in def2-TZVPD and SMD water, with any CCSD(T) in a local approximation (DLPNO) and near its basis limit, on B3LYP-D4's structures and vibrations of the lowest forms that a learned potential proposed, at 25 °C. Any CCSD(T) has ωB97M-V's outer waters. All methods share their arrangements, which scatter by about 6 kJ/mol a solute, so small differences between members may be chance. Against 76 potentials that were measured, or follow from measured constants, ωB97M-V's values with 12 outer waters were 0.20 V off on average (34% of their mean size), with a mean error of +0.12. The other methods' average misses were: PBE0-D3(BJ) 0.19, r²SCAN-D4 0.31, CCSD(T) 0.08 (on 12). Between like-charged cases that differ only in the ion or the ligand, the 104 changes were off by 35% of their measured mean size, and 96% of the 83 of 0.2 V or more had the right sign. Within one oxidation state, the 46 changes were off by 14% of their measured mean size, and 100% of the 35 of 0.2 V or more had the right sign. The check of ωB97M-V, whose marks were 0.3 V, 50% and 85%, was passed."], "members": [{"member": "Ti", "note": "[TiCl(OH)₃(H₂O)₂] + e⁻ ⇌ [TiCl(OH)₃(H₂O)₂]⁻.", "ωB97M-V": -0.27, "PBE0-D3(BJ)": -0.38, "r²SCAN-D4": -0.83}, {"member": "V", "note": "[VOCl(OH)(H₂O)₂] + e⁻ ⇌ [VCl(OH)₃(H₂O)]⁻.", "ωB97M-V": 0.06, "PBE0-D3(BJ)": 0.02, "r²SCAN-D4": -0.36}, {"member": "Mo", "note": "[MoCl(OH)₃(H₂O)₂] + e⁻ ⇌ [MoCl(OH)₃(H₂O)₂]⁻. Its record lists a doubt.", "ωB97M-V": -0.41, "PBE0-D3(BJ)": -0.4, "r²SCAN-D4": -0.63}], "agreement": {"margin": 0.05, "all methods": {"on_each_member's_sign": {"agree": 2, "disagree": 1}, "on_each_pair's_order": {"agree": 2, "disagree": 1}}, "PBE0-D3(BJ) against ωB97M-V": {"on_each_member's_sign": {"agree": 2, "disagree": 0, "too_close_to_tell": 1}, "on_each_pair's_order": {"agree": 2, "disagree": 0, "too_close_to_tell": 1}, "mean_difference": -0.0467, "mean_absolute_difference_as_percent_of_the_mean_size": 21.6, "mean_absolute_difference_in_changes_between_members_as_percent_of_their_mean_size": 25.5}, "r²SCAN-D4 against ωB97M-V": {"on_each_member's_sign": {"agree": 2, "disagree": 1}, "on_each_pair's_order": {"agree": 2, "disagree": 1}, "mean_difference": -0.4, "mean_absolute_difference_as_percent_of_the_mean_size": 162.2, "mean_absolute_difference_in_changes_between_members_as_percent_of_their_mean_size": 72.3}}}, {"quantity": "standard potential against the hydrogen electrode, in V, with no outer waters", "methods_and_checks": ["Single points in def2-TZVPD and SMD water, with any CCSD(T) in a local approximation (DLPNO) and near its basis limit, on B3LYP-D4's structures and vibrations of the lowest forms that a learned potential proposed, at 25 °C. Each species' form was chosen by ωB97M-V, allowing for outer waters, and so needn't be its lowest without them, or in another method. Against 76 potentials that were measured, or follow from measured constants, ωB97M-V's values with no outer waters were 0.47 V off on average (83% of their mean size), with a mean error of +0.43. The other methods' average misses were: PBE0-D3(BJ) 0.36, r²SCAN-D4 0.27, LC-ωPBE-D3(BJ) 0.44, CCSD(T) 0.29 (on 12). Between like-charged cases that differ only in the ion or the ligand, the 104 changes were off by 29% of their measured mean size, and 99% of the 83 of 0.2 V or more had the right sign. Within one oxidation state, the 46 changes were off by 18% of their measured mean size, and 100% of the 35 of 0.2 V or more had the right sign. The check of ωB97M-V, whose marks were 0.3 V, 50% and 85%, was missed."], "members": [{"member": "Ti", "note": "[TiCl(OH)₃(H₂O)₂] + e⁻ ⇌ [TiCl(OH)₃(H₂O)₂]⁻.", "ωB97M-V": -0.67, "PBE0-D3(BJ)": -0.96, "r²SCAN-D4": -1.38, "LC-ωPBE-D3(BJ)": -0.74}, {"member": "V", "note": "[VOCl(OH)(H₂O)₂] + e⁻ ⇌ [VCl(OH)₃(H₂O)]⁻.", "ωB97M-V": 0.23, "PBE0-D3(BJ)": -0.03, "r²SCAN-D4": -0.38, "LC-ωPBE-D3(BJ)": 0.05}, {"member": "Mo", "note": "[MoCl(OH)₃(H₂O)₂] + e⁻ ⇌ [MoCl(OH)₃(H₂O)₂]⁻. Its record lists a doubt.", "ωB97M-V": -0.74, "PBE0-D3(BJ)": -1.02, "r²SCAN-D4": -1.22, "LC-ωPBE-D3(BJ)": -0.87}], "agreement": {"margin": 0.05, "all methods": {"on_each_member's_sign": {"agree": 2, "disagree": 1}, "on_each_pair's_order": {"agree": 2, "disagree": 1}}, "PBE0-D3(BJ) against ωB97M-V": {"on_each_member's_sign": {"agree": 2, "disagree": 0, "too_close_to_tell": 1}, "on_each_pair's_order": {"agree": 3, "disagree": 0}, "mean_difference": -0.277, "mean_absolute_difference_as_percent_of_the_mean_size": 50.6, "mean_absolute_difference_in_changes_between_members_as_percent_of_their_mean_size": 3.1}, "r²SCAN-D4 against ωB97M-V": {"on_each_member's_sign": {"agree": 2, "disagree": 1}, "on_each_pair's_order": {"agree": 2, "disagree": 1}, "mean_difference": -0.6, "mean_absolute_difference_as_percent_of_the_mean_size": 109.8, "mean_absolute_difference_in_changes_between_members_as_percent_of_their_mean_size": 23.7}, "LC-ωPBE-D3(BJ) against ωB97M-V": {"on_each_member's_sign": {"agree": 2, "disagree": 0, "too_close_to_tell": 1}, "on_each_pair's_order": {"agree": 3, "disagree": 0}, "mean_difference": -0.127, "mean_absolute_difference_as_percent_of_the_mean_size": 23.2, "mean_absolute_difference_in_changes_between_members_as_percent_of_their_mean_size": 11.3}}}]}